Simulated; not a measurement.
{"formula": "CdZn2S3", "space_group": "Cc", "property": "relaxed structure and formation energy", "method": {"name": "r²SCAN", "program": "dft", "known_error": "On compounds other than oxides and halides in our tests, it missed measured formation enthalpies by 0.06 eV per atom and volumes by 1.6% on average. Its competing phases and elements may have used any of our builds. Put on one zero, their energies agreed within 0.13 meV per atom in nine of ten, but about one magnetic run in fifty ended in another state."}, "notes": ["A learned potential took the relaxation's first steps, and DFT finished it. No distortion of lower symmetry was looked for, except any that an order of spins or orbitals brings, so the crystal may be unstable against one.", "The hull is built from a list of measured and predicted phases of these elements, in the same method. Most of those were relaxed by a learned potential and then loosely by DFT, which in a few left the potential's cell as it was.", "A label such as Zn1 counts that element's sites, in the structure's order.", "The formation energy is relative to hcp Cd, hcp Zn and orthorhombic S₈.", "Our list of phases has no other structure of this formula, so none was compared.", "The gap in r²SCAN is typically 20 to 30% too narrow, by our tests."], "values": {"formation_energy_eV_per_atom": -0.914, "energy_above_hull_meV_per_atom": 10, "cohesive_energy_eV_per_atom": 3.06, "band_gap_eV": 2.18, "gap_is_direct": true, "least_direct_gap_eV": 2.18, "density_g_per_cm3": 4.4, "volume_Å3_per_atom": 21.33, "magnetic_order": "none", "dimensions_of_bonding": 3, "is_polar": true, "nearest_neighbours_Å": {"Zn–S": 2.33, "Cd–S": 2.52}, "neighbours": {"Cd": "4 S (1 at 2.52 and 3 at 2.53 Å) [CdS₄ tetrahedron, angles 106 to 113°]", "Zn1": "4 S (1 at 2.33, 1 at 2.34 and 2 at 2.35 Å) [ZnS₄ tetrahedron, angles 105 to 113°]", "Zn2": "4 S at 2.33 to 2.36 Å [ZnS₄ tetrahedron, angles 107 to 114°]", "S1": "3 Zn (1 at 2.34 and 2 at 2.35 Å) and 1 Cd at 2.53 Å", "S2": "3 Zn (1 at 2.34, 1 at 2.35 and 1 at 2.36 Å) and 1 Cd at 2.53 Å", "S3": "2 Zn at 2.33 Å and 2 Cd at 2.52 and 2.53 Å"}, "shortest_distances_of_other_pairs_Å": {"Cd–Zn": 3.87, "Zn–Zn": 3.88, "Cd–Cd": 3.95}, "lowest_mixture_of_other_formulas": [{"formula": "ZnS", "space_group": "F-43m", "share_of_atoms": 0.667, "formation_energy_eV_per_atom": -0.982, "structure_is_from": "the Materials Project"}, {"formula": "CdS", "space_group": "P6_3mc", "share_of_atoms": 0.333, "formation_energy_eV_per_atom": -0.81, "structure_is_from": "the Materials Project"}], "energy_above_that_mixture_meV_per_atom": 10}, "structure": {"cell": {"a": 6.787, "b": 11.804, "c": 6.76, "beta": 109.08}, "sites": [["Cd", "4a", 0, 0.0869, 0], ["Zn", "4a", 0.0004, 0.417, 0.0028], ["Zn", "4a", 0.0017, 0.2547, 0.5038], ["S", "4a", 0.1053, 0.4185, 0.3696], ["S", "4a", 0.1357, 0.2625, 0.8717], ["S", "4a", 0.1386, 0.0947, 0.3946]], "relaxed_in": "r²SCAN", "before_relaxation": {"source": "a calculated one from the Alexandria database", "space_group": "Cc", "cell": {"a": 6.853, "b": 11.913, "c": 6.83, "beta": 109.14}, "sites": [["Cd", "4a", 0, 0.087, 0], ["Zn", "4a", 0.0004, 0.4171, 0.0016], ["Zn", "4a", 0.0016, 0.2545, 0.5027], ["S", "4a", 0.1057, 0.4183, 0.3687], ["S", "4a", 0.1353, 0.2621, 0.8708], ["S", "4a", 0.1383, 0.0942, 0.3938]]}}, "notes_on_the_results": {"notes": ["Through its 4 S, Cd shares corners with 2 Cd (Cd–S–Cd 103°) and 10 Zn. Through its 4 S, each Zn shares corners with 5 Cd and 7 Zn (Zn–S–Zn 111 to 116°).", "The relaxed crystal is itself among the listed phases, one from Alexandria.", "No moments survive from a start with parallel spins.", "The band gap is direct, at Γ."]}, "run_times": {"relaxation_and_ground_state": ["The learned potential PET-MAD, first guess at the structure, which DFT may not use (12 atoms): 13 s on 4 vCPUs (AMD EPYC).", "r²SCAN single point, 2 runs (12 atoms): 19 s (36 k-points, spin-polarised) and 24 s (180 k-points) on 4 vCPUs (AMD EPYC).", "r²SCAN relaxation (12 atoms, 36 k-points, 3 steps): 13 s on 4 vCPUs (AMD EPYC).", "r²SCAN single point with band energies (12 atoms, 36 k-points, bands at 68 k-points): 11 s on 16 vCPUs (AMD EPYC).", "r²SCAN single point with band energies (12 atoms, 36 k-points, bands at 5 k-points): 11 s on 4 vCPUs (AMD EPYC).", "Together these used 8.3 vCPU-minutes."]}}